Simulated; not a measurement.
{"formula": "YGaIrO6", "space_group": "P-31c", "property": "refractive index and optical absorption", "method": {"name": "r²SCAN by independent particles, moved to HSE06's gap, without excitons, local fields, phonons or spin–orbit coupling", "program": "dft", "known_error": "We have no test on magnets, and in our tests on 54 other crystals with direct gaps over 1.2 eV, it missed the refractive index measured below the gap by 3% on average."}, "notes": ["Spin–orbit coupling, which is left out, may change the gap and this spectrum.", "The onsets share the error of HSE06's gap. In our one test on a magnet of a 4d or 5d metal HSE06's gap was about 2 eV wider than the measured one, and in 44 magnetic insulators of 3d metals it missed by 0.7 eV on average.", "The remaining notes are on the crystal's structure and ground state.", "The magnetic orders were compared without spin–orbit coupling, which is strong on Ir, and can change which is lowest.", "r²SCAN can choose the wrong magnetic order, or give one to a crystal that really has none."], "caution": "Some of these results are doubtful; see the notes after them.", "structure": {"cell": {"a": 5.103, "c": 9.691}, "sites": [["Y", "2b", 0, 0, 0], ["Ga", "2c", "1/3", "2/3", 0.25], ["Ir", "2d", "2/3", "1/3", 0.25], ["O", "12i", 0.0074, 0.364, 0.6407]], "relaxed_in": "r²SCAN", "starting_structure": "a calculated one from the Alexandria database"}, "values": {"refractive_index_at_long_wavelengths": 2.55, "electronic_permittivity": 6.53, "refractive_index_at_589_nm": 3.59, "refractive_index_at_589_nm_by_polarisation": {"across c": 3.82, "along c": 3.06}, "birefringence_at_long_wavelengths": 0.266, "birefringence_at_589_nm": 1.183, "abbe_number": null, "onset_of_direct_absorption_at_1_per_μm_eV": 1.99, "onset_above_band_gap_eV": 0.27, "onset_of_direct_absorption_at_10_per_μm_eV": 2.16, "direct_absorption_at_589_nm_per_μm": 5.4, "efficiency_of_an_ideal_solar_cell_0.5_μm_thick_by_direct_absorption_percent": 19.5}, "ground_state": {"method": "r²SCAN", "program": "dft", "energy_above_hull_meV_per_atom": 34, "magnetic_order": "antiferromagnetic", "kind_of_order_is_decided_in_this_method": false}, "notes_on_the_results": {"notes": ["Every transition is moved up by 1.20 eV, which makes the least direct gap 1.91 eV, as in HSE06. The band gap in HSE06 is 1.72 eV, and without phonons nothing is absorbed between the two.", "The transition across r²SCAN's least direct gap is weak: its Kane energy 2|p|²/m is 0.02 eV, as a mean over polarisations (0.02 across c and 0.00 along c). No transition at that point up to 3.0 eV higher has a mean Kane energy of 1 eV.", "The polarisations' onsets lie close together: their spread, from where one reaches 1 per μm to where all do, is 0.04 eV.", "Up to 9 eV, the mean ε₂, smoothed, has peaks of 9.5 at 2.5 eV and 5.6 at 8.1 eV.", "Light of 589 nm lies above the direct gap, so the index there is the real part of a complex one, which we haven't tested and which can change fast with the wavelength. The mean index doesn't rise from 656 nm to 486, where it is 3.09 and 3.03, so it has no Abbe number.", "Sunlight (AM1.5G) offers 21.9 mA/cm² above the band gap of 1.72 eV, of which a film 500 nm thick on a mirror, with no reflection at its front, absorbs 15.0 by direct transitions. With only the radiative loss of a perfect absorber with that gap, a film's efficiency would be 19.5%. That is as uncertain as the absorption near the edge.", "The shift exceeds the gap that it corrects, so the strength of the absorption near the edge is uncertain. Where that absorption is strong, the index is uncertain too, even at long wavelengths. In a magnet one shift for all transitions is crude, and those within an ion's own shell, which colour many such crystals, are missing. Its magnetic order, with its orbitals, has less symmetry than the given structure, and so adds to any difference between polarisations. Domains, or warmth, would average that part out. If p, d or f levels of Ir form a band edge, spin–orbit coupling mixes them, which can brighten a weak or forbidden transition, though not one that parity forbids.", "The order of its spins splits polarisations that the given structure makes alike, so the spread of the onsets is unsure, and the birefringence may owe something to that order.", "HSE06 can hold up moments and open a false gap in a compound of a 4d or 5d metal that is really a metal, as many ruthenates and molybdates are.", "The remaining notes are on the crystal's structure and ground state.", "The magnetic order is undecided, since the states that were compared may fill their orbitals differently.", "Without a U, the gap in r²SCAN of a compound with moments on an open d shell can be several times too narrow."]}, "run_times": {"this_property": ["HSE06 single point with band energies (36 atoms, 16 k-points, bands at 8 k-points, spin-polarised): 2.1 min on 16 vCPUs (AMD EPYC).", "r²SCAN single point with independent-particle optics, 2 runs (36 atoms, 90 k-points, spin-polarised): 52 s (1 k-point for the optics, 85 empty bands) and 33 min (139 empty bands) on 16 vCPUs (AMD EPYC).", "Together these used 9.6 vCPU-hours."]}}